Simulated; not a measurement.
{"formula": "Mg3MnS4", "space_group": "P2/c", "property": "lattice thermal conductivity", "of": {"temperature_K": 300}, "method": {"name": "the phonons' Boltzmann equation with three-phonon, four-phonon and isotope scattering but none by spins, and wave-like tunnelling between branches, on forces from r²SCAN", "program": "The DFT code, phono3py 4.13 and FourPhonon 1.3, with our own scripts for the force constants", "known_error": "In our test of r²SCAN near 300 K on 44 crystals that are bonded in three dimensions, it lay typically 13% above single crystals' measured values and 50% above polycrystals', and one in ten was off by a factor of 2. None of those was a metal or a magnet, or held hydrogen."}, "notes": ["The crystal is taken as perfectly ordered, and any mixing of its elements on one kind of site, as in a solid solution, would usually lower the conductivity, and greatly if their masses differ widely.", "The conductivity is a mean over directions, for the perfect lattice as it is at 0 K, whether or not that survives to this temperature.", "The force constants were fitted to the forces in 46 randomly displaced supercells, with Born charges found by perturbation theory with PBEsol+U, on the crystal as relaxed in that, with a U of 3.9 eV on Mn.", "The forces are those of the antiferromagnetic state that was calculated, at 0 K. Heat that the spins carry is left out, and so is their scattering of phonons. That scattering would lower the lattice's part, above all where the spins are disordered. In our test at 300 K, MnF₂, MnO and MnTe, and NiO and Fe₂O₃ with a U, came out at 0.7 to 1.4 times their measured conductivities, but Cr₂O₃ at 3.4 times.", "The strongest bonds set the cubic forces' share, which says little of a loosely held atom.", "The carriers' medians are weighted by the heat that each mode carries, and that of the free path needn't be the product of the other two. These medians follow whichever modes still carry the heat, so more scattering can raise them.", "Branches are counted from the lowest at each wavevector.", "The phonons' mesh has 567 wavevectors, and a listed mode's share of the heat is that of all its equivalent wavevectors together. The modes nearest Γ also stand for the longer waves that the mesh misses, so their shares, and those of the lowest frequencies, depend on the mesh.", "Tunnelling between branches is in the conductivity, and is left out of the shares of the heat and of the medians.", "This cell is nearly made up of copies of a smaller one, whose branches it folds together, so tunnelling's share isn't settled. In our test, on structures that a learned potential relaxed and with its forces, practically pure MgO, Si and AlN in cells of 16 to 64 atoms got 11 to 25% less conductivity than in their own cells, and up to 22% of it counted as tunnelling, against under 1%.", "An element's sites are numbered in the order in which the structure lists them.", "The heat capacity and the diffusivity too are the vibrations' alone.", "Wavevectors q are in the reciprocal axes of the conventional cell.", "The remaining notes are on the crystal's structure and ground state.", "r²SCAN can choose the wrong magnetic order, or give one to a crystal that really has none."], "caution": "The crystal's structure or ground state is in some doubt; see the notes after the results.", "values": {"conductivity_W_per_m_K": 5.4, "conductivity_by_axis_W_per_m_K": {"a": 5.5, "b": 5.4, "c": 5.6}, "principal_conductivities_W_per_m_K": [4.9, 5.4, 5.9], "isotopically_pure_conductivity_W_per_m_K": 5.4, "conductivity_in_100_nm_grains_W_per_m_K": 3.4, "conductivity_by_axis_within_one_100_nm_grain_W_per_m_K": {"a": 3.3, "b": 3.4, "c": 3.6}, "frequency_below_which_heat_is_carried_in_100_nm_grains_cm-1": {"50%": 102, "90%": 262}, "percent_of_heat_by_the_lowest_three_branches_in_100_nm_grains": 51, "lattice_thermal_diffusivity_mm2_per_s": 2.5, "isochoric_heat_capacity_MJ_per_m3_K": 2.14, "heat_carriers": {"median_free_path_nm": 43, "median_speed_km_per_s": 3.9, "median_lifetime_ps": 8.6, "percent_of_heat_capacity_that_carries_half_the_heat": 0.35}, "frequency_below_which_heat_is_carried_cm-1": {"50%": 58, "90%": 228}, "percent_of_heat_by_frequency_cm-1": {"0 to 50": 43, "50 to 100": 26, "100 to 150": 4, "150 to 200": 10, "200 to 250": 8, "250 to 300": 5, "over 300": 3}, "percent_of_heat_by_branch": {"1": 17, "2": 35, "3": 19, "4": 0, "5": 1, "6": 0, "7 to 48": 28}, "modes_that_carry_the_most_heat": [{"branch": 2, "at": "q = (0, 1/7, 0)", "equivalent_wavevectors": 2, "frequency_cm-1": 28, "speed_km_per_s": 4.2, "lifetime_ps": 210, "percent_of_heat": 8.0}, {"branch": 2, "at": "q = (1/9, 0, −1/9)", "equivalent_wavevectors": 2, "frequency_cm-1": 31, "speed_km_per_s": 4.1, "lifetime_ps": 180, "percent_of_heat": 6.2}, {"branch": 1, "at": "q = (1/9, 0, −1/9)", "equivalent_wavevectors": 2, "frequency_cm-1": 30, "speed_km_per_s": 4.1, "lifetime_ps": 170, "percent_of_heat": 5.6}, {"branch": 3, "at": "q = (1/9, 0, 0)", "equivalent_wavevectors": 2, "frequency_cm-1": 44, "speed_km_per_s": 7.0, "lifetime_ps": 43, "percent_of_heat": 4.1}, {"branch": 3, "at": "q = (0, 0, 1/9)", "equivalent_wavevectors": 2, "frequency_cm-1": 44, "speed_km_per_s": 7.0, "lifetime_ps": 37, "percent_of_heat": 3.4}, {"branch": 2, "at": "q = (1/9, 1/7, 0)", "equivalent_wavevectors": 4, "frequency_cm-1": 38, "speed_km_per_s": 4.1, "lifetime_ps": 52, "percent_of_heat": 3.1}, {"branch": 2, "at": "q = (0, 1/7, 1/9)", "equivalent_wavevectors": 4, "frequency_cm-1": 38, "speed_km_per_s": 4.0, "lifetime_ps": 50, "percent_of_heat": 2.9}, {"branch": 3, "at": "q = (1/9, 1/7, −1/9)", "equivalent_wavevectors": 4, "frequency_cm-1": 68, "speed_km_per_s": 6.7, "lifetime_ps": 13, "percent_of_heat": 2.0}], "heat_capacity_weighted_anharmonic_linewidth_percent_of_frequency": 2.3, "cubic_forces_at_classical_thermal_displacements_percent_of_harmonic": 19, "four_phonon_percent_of_heat_carrying_phonons_scattering": 12, "tunnelling_percent_of_conductivity": null}, "structure": {"cell": {"a": 6.371, "b": 7.359, "c": 6.372, "beta": 109.46}, "sites": [["Mg", "2e", 0, 0.1249, 0.25], ["Mg", "2e", 0, 0.6254, 0.25], ["Mg", "2f", 0.5, 0.3746, 0.25], ["Mn", "2f", 0.5, 0.8741, 0.25], ["S", "4g", 0.2502, 0.3751, 0.4999], ["S", "4g", 0.2503, 0.1247, 0.0001]], "relaxed_in": "r²SCAN", "starting_structure": "a calculated one from the Alexandria database"}, "ground_state": {"method": "r²SCAN", "program": "dft", "energy_above_hull_meV_per_atom": 19, "magnetic_order": "antiferromagnetic"}, "notes_on_the_results": {"notes": ["The direction of the lowest principal value lies 32° from the normal to b and c.", "The conductivity would be 13% higher without four-phonon scattering, and 1% higher in the relaxation-time approximation.", "Our own correction for the longest sound waves, which phono3py's mesh samples poorly, gives 15% of the conductivity.", "The grains' walls are taken to scatter every phonon. The conductivity in grains includes 0.74 W/(m K) of tunnelling, which was calculated again with the walls' scattering added to the modes' widths. The values by axis within one grain include tunnelling.", "Tunnelling isn't calculated again for the mean values without four-phonon scattering and with one isotope of each element, but is held at 0.74 W/(m K).", "By the fitted force constants, the lowest optical mode at Γ is 105 cm⁻¹, with 74% of its kinetic energy on Mn, 13% on Mg and 13% on S; and the lowest mode of the waves that double the cell, at q = (0, 1/2, 0), is 84 cm⁻¹, moving the atoms mostly along c, with 57% of its kinetic energy on Mn, 29% on S (25% on S2) and 14% on Mg (11% on Mg1). A mode can be low because its atoms are heavy, so these shares needn't show which atom is held most loosely.", "A separate calculation of its harmonic spectrum, by frozen waves, found no imaginary mode at its own wavevectors.", "The remaining notes are on the crystal's structure and ground state.", "Without a U, the gap in r²SCAN of a compound with moments on an open d shell can be several times too narrow."]}, "run_times": {"this_property": ["Drawing of randomly displaced supercells: 2 s on 4 vCPUs (AMD EPYC).", "r²SCAN single point, 50 runs (spin-polarised): from 26 s (96 atoms, 4 k-points) to 2.2 min (160 atoms, 6 k-points) on 16 vCPUs (AMD EPYC), summing to 51 min.", "PBEsol+U single point, 2 runs (32 atoms, spin-polarised): 8 s (24 k-points) and 18 s (81 k-points) on 16 vCPUs (AMD EPYC).", "PBEsol+U relaxation (32 atoms, 24 k-points, spin-polarised, 5 steps): 16 s on 16 vCPUs (AMD EPYC).", "PBEsol+U single point with band energies, 5 runs (32 atoms, 81 k-points, spin-polarised): from 23 s (bands at 17 k-points) to 40 s (bands at 56 k-points) on 16 vCPUs (AMD EPYC), summing to 2.7 min.", "PBEsol+U DFPT permittivity and Born charges with their ground state (32 atoms, 36 k-points, further k-points of its own for the field's response, spin-polarised): 90 s on 16 vCPUs (AMD EPYC).", "phono3py and FourPhonon, phonon Boltzmann transport with three-phonon scattering and randomly sampled four-phonon processes, after a fit of force constants to given forces (16 atoms, 567 three-phonon q-points): 6.9 min on 16 vCPUs (AMD EPYC).", "Together these used 17 vCPU-hours."]}}